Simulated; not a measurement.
{"formula": "GeI3Br4", "space_group": "Amm2", "property": "Bader charges", "method": {"name": "r²SCAN+rVV10, with Bader's analysis of the density", "program": "our DFT code", "known_error": "In our tests on over 100 crystals, our DFT code's and VASP's mean charges of an element differed by 0.01 e in the median, and by about 0.3 e at most, in perchlorates, where our DFT code's match a calculation with all the electrons."}, "notes": ["Sites are numbered by element in the order of the structure's list, and are given only where an element's atoms differ by 0.05 e or more.", "A Bader charge is not an oxidation state: in a salt it's usually smaller, and in an alloy it also counts how the atoms share the space.", "Our own script averages the atoms' charges, and gives any maximum of the density on a bond between two like atoms of a non-metal or metalloid to those atoms.", "Electrons between the atoms, as in an electride, count as an atom's unless the density has a maximum there.", "The values leave out spin–orbit coupling."], "caution": "The crystal's structure or ground state is in some doubt; see the notes after the results.", "values": {"mean_charges_e": {"Ge": 1.52, "I": 0.02, "Br": -0.39}, "charges_of_unlike_sites_e": {"I1": 0.08, "I2": -0.02}, "mean_basin_volumes_Å3": {"Ge": 13.1, "I": 43.4, "Br": 41.8}}, "structure": {"cell": {"a": 8.062, "b": 12.051, "c": 6.428}, "sites": [["Ge", "2a", 0, 0, 0], ["I", "2b", 0.5, 0, 0.3327], ["I", "4e", 0.5, 0.2412, 0.3452], ["Br", "4c", 0.2243, 0, 0.7821], ["Br", "4d", 0, 0.1545, 0.2057]], "relaxed_in": "r²SCAN+rVV10", "starting_structure": "a calculated one from the Alexandria database"}, "ground_state": {"method": "r²SCAN+rVV10", "program": "our DFT code", "energy_above_hull_meV_per_atom": 42, "magnetic_order": "none"}, "notes_on_the_results": {"notes": ["The remaining notes are on the crystal's structure and ground state.", "The crystal's relaxation began in space group Pm with 16 atoms in the primitive cell, and ended within 0.03 Å of the higher symmetry of space group Amm2.", "In our runs, under 1% of the halogen-rich crystals that began from a measured structure were metals without moments. So the real crystal may distort, split its valences or take moments, and have a gap, though HSE06 seldom opened one in such a metal's own structure."]}, "run_times": {"this_property": ["Our DFT code, r²SCAN+rVV10 single point with Bader charges (8 atoms, 320 k-points): 23 s on 16 vCPUs (Intel Xeon)."]}}